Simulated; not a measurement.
{"formula": "V6CoPt", "space_group": "Pm-3", "property": "magnetic ground state among collinear orders", "method": {"name": "r²SCAN", "program": "dft", "known_error": "On metals of V to Ni other than oxides and halides in our tests, it told rightly whether a magnet has a net moment or is an antiferromagnet in 82 of 96, made strong magnets' net moments 14% too large on average, and gave moments to 13 of 22 that have no magnetic order. Its competing phases and elements may have used one too. Put on one zero, their energies agreed within 0.13 meV per atom in nine of ten, but about one magnetic run in fifty ended in another state."}, "notes": ["The moments are spins alone, and a site's is that within a sphere whose radius is about 0.4 of its atom's shortest bond.", "The values with spin–orbit coupling rest on a further run, with no atom moved and the spins started along c. All the others leave it out.", "The polarisation is averaged over about 0.1 eV.", "Moments that are too large can reverse the polarisation's sign, as they do in iron.", "r²SCAN puts the magnetic metals Cr, Fe and Co too low in energy beside many of their compounds, so one that has been made can seem unstable, most of all where that element is among its competing phases.", "In our tests r²SCAN made most magnetic metals' net moments too large, a few by over half. A weak moment can be several times too large, and even a large one may not be real."], "caution": "Some of these results are doubtful; see the notes after them.", "values": {"magnetic_order": "ferromagnetic", "kind_of_order_is_decided_in_this_method": false, "net_moment_μB_per_formula_unit": 0.81, "magnetisation_T": 0.091, "site_moments_μB": {"Co": 1.03}, "spin_polarisation_at_fermi_level_percent": 36, "with_spin_orbit": {"sizes_of_spin_moments_μB": {"Co": 0.98}, "net_spin_moment_μB_per_formula_unit": 0.79}, "without_it_on_the_same_k_points": {"sizes_of_spin_moments_μB": {"Co": 1.0}, "net_spin_moment_μB_per_formula_unit": 0.79}, "list_of_orders": [{"order": "parallel spins", "energy_meV_per_magnetic_atom": 0}, {"order": "spins opposed in 2/3 of the Co–Co pairs at 4.71 Å and 2/3 at 6.66 Å", "energy_meV_per_magnetic_atom": 2.0}, {"order": "spins opposed in 1/3 of the Co–Co pairs at 4.71 Å and half at 6.66 Å", "energy_meV_per_magnetic_atom": 5.6}, {"order": "spins opposed in all of the Co–Co pairs at 4.71 Å and none at 6.66 Å", "energy_meV_per_magnetic_atom": 8.9}]}, "structure": {"cell": {"a": 4.71}, "sites": [["V", "6f", 0.244, 0, 0.5], ["Co", "1a", 0, 0, 0], ["Pt", "1b", 0.5, 0.5, 0.5]], "relaxed_in": "r²SCAN", "starting_structure": "a calculated one from the Open Quantum Materials Database"}, "ground_state": {"method": "r²SCAN", "program": "dft", "energy_above_hull_meV_per_atom": 20}, "notes_on_the_results": {"notes": ["By their coarse meshes of k-points, the list's energies can be several meV off.", "The magnetic order is undecided, since the lowest states are too close to rank with confidence. One of them has opposed spins and no net moment, and the values are for another.", "This is the lowest state found from 12 collinear starts. The list's distances and energies, per Co, are from rougher runs with fewer k-points, on the structure relaxed from parallel spins. With the two compared states relaxed and with the full k-points, the best other state lies 3.3 meV per Co higher. The list leaves out further states, from +12.3 up."]}}